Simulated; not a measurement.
{"formula": "Pd9Cu2Sn", "space_group": "P4/mmm", "property": "Mössbauer parameters", "of": {"nucleus": "119Sn"}, "method": {"name": "r²SCAN", "program": "dft", "known_error": "In our tests its isomer shifts missed 27 measured ones by 0.12 mm/s on average, and its splittings were typically a quarter off, and too large for tin(II)."}, "notes": ["The parameters are for atoms at rest. Velocities are for the γ ray of 23.87 keV. The splitting has the sign of eQVzz, for the excited level's tabulated quadrupole moment Q of −132 mb (Stone, IAEA, INDC(NDS)-0833, 2021).", "The isomer shift is against CaSnO₃ or SnO₂, from the density at the nucleus by a straight line that is fitted to the measured shifts of 27 sites. How well it ranks similar crystals hasn't been tested.", "Spin–orbit coupling is left out, which can move the gradients at and beside Sn. In our tests it moved some heavy elements' by next to nothing, and Bi's in Bi₂Se₃ by over half."], "values": {"sites": {"Sn": {"isomer_shift_mm_per_s": 1.53, "quadrupole_splitting_mm_per_s": 0.17, "Vzz_1e21_V_per_m2": -2.0, "asymmetry": 0, "Vzz_axis": "along c"}}}, "structure": {"cell": {"a": 3.949, "c": 11.365}, "sites": [["Pd", "1a", 0, 0, 0], ["Pd", "2e", 0, 0.5, 0.5], ["Pd", "2g", 0, 0, 0.3385], ["Pd", "4i", 0, 0.5, 0.1755], ["Cu", "2h", 0.5, 0.5, 0.339], ["Sn", "1c", 0.5, 0.5, 0]], "relaxed_in": "r²SCAN", "starting_structure": "a calculated one from the Alexandria database"}, "ground_state": {"method": "r²SCAN", "program": "dft", "energy_above_hull_meV_per_atom": 31, "magnetic_order": "none"}, "notes_on_the_results": {"notes": ["By Löwdin's projections, Sn's valence shell holds 1.35 s and 2.55 p electrons, of which the p orbital along the axis of Vzz holds 0.88 electrons, and the two across it 0.83 each on average. These counts move charge from anions to cations, so they compare only between sites with like neighbours, and to about 0.03 electron. In our tests an imbalance of under 0.2 electron followed the gradient poorly. In a few test crystals an s electron was worth about +3.6 mm/s of shift, and a p electron −0.4."]}, "run_times": {"this_property": ["r²SCAN single point with electric field gradients (12 atoms, 1,024 k-points): 14 s on 16 vCPUs (Intel Xeon).", "r²SCAN single point with electric field gradients (12 atoms, 486 k-points): 42 s on 4 vCPUs (Intel Xeon).", "r²SCAN single point (12 atoms, 486 k-points): 59 s on 4 vCPUs (Intel Xeon).", "Together these used 10 vCPU-minutes."]}}